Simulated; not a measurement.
{"formula": "Y2Pt2Zn", "space_group": "Immm", "property": "optical response and colour of a metal", "method": {"name": "r²SCAN", "program": "dft", "known_error": "In our tests on 21 metals, its reflectance near 633 nm missed the measured one by 4 percentage points in the median, but by 19 to 28 in copper, TiN and AuAl₂, and in an earlier test by 38 in VN."}, "notes": ["The spectrum is that of independent particles, without local fields or spin–orbit coupling. The free electrons' damping isn't calculated, but taken as 0.1 eV. The transitions between bands are smeared by 0.1 eV, and their lifetimes, which would smooth peaks and dips, are left out.", "A reflectance is a flat surface's at normal incidence, and the colour is that of its mirror reflection in daylight. They and ε are means over polarisations. The film is free-standing and has that mean ε, and the sunlight is AM1.5G. The sphere is far smaller than the wavelength, and a value for a range is a mean over photon energy. The dip is the lowest clear local minimum from 390 to 750 nm, and its place is only rough.", "The lowest plasmon is taken as the first energy at which ε₁ rises through zero with an ε₂ under 2, or under 5 if that zero is sharp. The strongest peak of energy loss can lie far higher. Over 8 eV ε₁ often grazes zero, so the plasmon can be many eV wide, and another zero could have counted. Its energy hasn't been tested against measurement."], "structure": {"cell": {"a": 4.349, "b": 5.686, "c": 8.299}, "sites": [["Y", "4i", 0, 0, 0.3014], ["Pt", "4g", 0, 0.2606, 0], ["Zn", "2b", 0, 0.5, 0.5]], "relaxed_in": "r²SCAN", "starting_structure": "a calculated one from the Alexandria database"}, "values": {"unscreened_plasma_energy_of_free_electrons_eV": 4.23, "least_unscreened_plasma_energy_over_polarisations_eV": 2.61, "polarisation_of_plasmon_and_onset": "along a", "lowest_plasmon_eV": 12.71, "interband_onset_eV": null, "reflectance_percent": {"450 nm": 38, "550 nm": 53, "633 nm": 59, "650 nm": 60}, "permittivity_at_633_nm": {"ε1": -4.8, "ε2": 15}, "dip_in_reflectance": {"wavelength_nm": 400, "reflectance_percent": 29}, "interband_ε2": {"0.5 eV": 28, "0.75 eV": 37, "1 eV": 41, "1.25 eV": 26, "1.5 eV": 20, "2 eV": 14, "3 eV": 6.8, "5 eV": 7.9}, "plasmonic_quality_−ε1/ε2_at_633_nm": 0.33, "colour_CIELAB": {"L*": 78, "a*": 0, "b*": 15, "C*": 15}, "sunlight_absorbed_by_an_opaque_piece_percent": 41, "daylight_through_a_10_nm_film_percent": 35, "width_of_hyperbolic_range_eV": 0.0, "absorption_of_a_small_sphere_in_water_um2_per_um3": {"400 to 700 nm": 25, "700 to 1350 nm": 5.3}, "mean_interband_ε2_from_800_to_2500_nm": 31}, "ground_state": {"method": "r²SCAN", "program": "dft", "energy_above_hull_meV_per_atom": 49, "magnetic_order": "none"}, "notes_on_the_results": {"notes": ["The free electrons' plasma energy is 4.23 eV (5.8 along a, 2.6 along b and 3.6 along c). The plasmon is given for light polarised along a, where the crystal conducts best. That polarisation's ε₁ first rises through zero at 2.77 eV, but with an ε₂ of 3.9 that is too damped to count as a plasmon. With such a loss a zero counts only if its width is under a fifth of its energy, and this one's width is 0.88 eV. The lowest zero that is sharp, or has little loss, is the plasmon at 12.71 eV.", "Up to 8 eV, the mean ε₂ of the transitions between bands has local peaks of 41 at 0.9 eV and 12 at 4.2 eV. For light polarised along a, the ε₂ of the transitions between bands is already over 1 at 0.3 eV, the lowest energy that is looked at, so no onset is given. A clear window, in which it stays under 1 just above the plasmon, is looked for only where the plasmon lies under 5 eV.", "At 633 nm, by axis, ε is −9.1 + 8.6i along a, −1.5 + 25i along b and −3.7 + 11i along c. Depending on the polarisation, it reflects 68% along a, 58% along b and 52% along c, a contrast of 16 points.", "Between 0.5 and 5 eV, a small sphere of it in water absorbs with its most prominent peak at 2.64 eV, where its cross-section for each volume is 34 μm² per μm³ and ε is −1.2 + 4.2i for the polarisation that absorbs most. By 5 eV that cross-section has risen further, to 64. The sphere's plasmon needs ε₁ near −3.5 and a small ε₂.", "From 2.73 eV to 5.40 eV, ε₁ is negative for one polarisation and positive for another, and that is the widest of several such stretches. But to count as hyperbolic it has to be larger in size than ε₂ in both, and no such range is 0.05 eV wide. Within that stretch it comes nearest at 4.08 eV, where ε is 3.1 + 11i along a, −4.5 + 8.3i along b and 11 + 11i along c."]}, "run_times": {"this_property": ["r²SCAN single point with independent-particle optics (5 atoms, 576 k-points, 288-point k-mesh for the optics, 86 bands, k·p interpolation between the k-points): 72 s on 4 vCPUs (AMD EPYC)."]}}